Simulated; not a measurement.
{"formula": "C7H4EuO5P", "space_group": "Pna2_1", "property": "magnetic ordering temperature, exchange couplings and magnons", "method": {"name": "r²SCAN+U (U = 5.4 eV on Eu) linear response, with a classical Monte Carlo", "program": "The DFT code and UppASD 6.0.2", "known_error": "Our tests had too few crystals with such spins to give its error."}, "notes": ["These values belong to the calculated collinear order, which may well not be the real one, and another order would have others.", "The spins are turned slightly, with all the electrons free to relax, and the energy is mapped on E = −Σ J e·e over pairs of unit vectors, so a positive J favours parallel spins.", "The response is on a k-mesh of 24 points, with 732 empty bands and a smearing of 0.05 eV.", "The Curie–Weiss temperature is much rougher than an ordering temperature, and can have the wrong sign where couplings compete.", "With the same couplings, quantum spins S would have mean-field and Curie–Weiss temperatures (S + 1)/S times as large as these classical ones.", "The model leaves out the spins' dipolar energy, which matters where they order at a few kelvin.", "With a U the couplings and magnons may still be too strong. Classical spins order too low, which can hide that in the temperature.", "The remaining notes are on the crystal's structure and ground state.", "r²SCAN puts Eu's filled 4f levels too high, which narrows the gap of a compound of divalent Eu or closes it, and its volume can be 5% too small. It also binds trivalent Eu too weakly, by about 0.6 eV for each Eu atom beyond its usual error, in our test against measurement.", "Beside the open 4f shell of trivalent Ce, Eu or Yb, the gap in r²SCAN+rVV10 usually opens at the 4f levels, and was 4 to 8 times too narrow in our tests on five oxides.", "r²SCAN+rVV10 can choose the wrong magnetic order, or give one to a crystal that really has none."], "caution": "Some of these results are doubtful; see the notes after them.", "values": {"curie_temperature_K": null}, "structure": {"cell": {"a": 20.193, "b": 5.594, "c": 7.064}, "sites": [["Eu", "4a", 0.0263, 0.141, -0.0171], ["H", "4a", 0.1483, 0.8923, 0.3987], ["H", "4a", 0.1822, 0.6176, 0.5632], ["H", "4a", 0.1964, 0.0455, 0.0535], ["H", "4a", 0.2307, 0.3191, 0.9041], ["C", "4a", 0.133, 0.6368, 0.9793], ["C", "4a", 0.1573, 0.2606, 0.4815], ["C", "4a", 0.1822, 0.0341, 0.4384], ["C", "4a", 0.2013, 0.4442, 0.524], ["C", "4a", 0.2062, 0.677, 0.9812], ["C", "4a", 0.2309, 0.9036, 0.0206], ["C", "4a", 0.2502, 0.4922, 0.9412], ["P", "4a", 0.0692, 0.3024, 0.4832], ["O", "4a", 0.0414, 0.1598, 0.6525], ["O", "4a", 0.042, 0.1679, 0.3095], ["O", "4a", 0.0537, 0.5671, 0.4877], ["O", "4a", 0.1115, 0.4251, 0.9692], ["O", "4a", 0.0968, 0.8197, 0.9884]], "relaxed_in": "r²SCAN+rVV10", "starting_structure": "a measured one from the Crystallography Open Database"}, "ground_state": {"method": "r²SCAN+rVV10", "program": "dft", "energy_above_hull_meV_per_atom": 197, "magnetic_order": "ferromagnetic", "kind_of_order_is_decided_in_this_method": false}, "notes_on_the_results": {"notes": ["None of the figures below is given as a value, since its Eu has the moment of the trivalent ion, whose real orbital moment cancels its spin, so that the real crystal may lack the model's spins on Eu.", "In this calculation it is an insulator. Its spins are Eu 6.00 μB, with what they induce around them.", "The chief couplings in meV, each with the first atom's number of such neighbours: Eu–Eu +0.02 (2 at 4.01 Å), +0.02 (2 at 5.59 Å), −0.03 (2 at 7.06 Å).", "All of one atom's couplings add up to: Eu +0.04 meV. The model fades them out between 7 and 14 Å, and each sum is of the faded ones, though the chief couplings are given whole. Couplings that aren't listed change these sums markedly.", "Cooled in UppASD, the model ends in a spiral or canted state, 0.03 meV per spin below this order. That gain is 59.1% of the cooled state's energy. In that state the Eu–Eu pairs at 4.01 Å that are parallel in this order have a mean cosine of +0.26, and the Eu–Eu pairs at 7.06 Å that are parallel in this order have a mean cosine of −0.87.", "In a classical Monte Carlo (UppASD) the cooled state orders at 0.16 K, against 0.36 K in mean field. That state isn't the collinear order that was calculated. Couplings from small turns may not hold so far from the calculated order, so they suggest only that turning some spins would lower it. In one direction its order has next to no stiffness, since its layers or chains are hardly coupled or since couplings cancel, and a lone layer or chain of such spins never quite orders. So the Monte Carlo's figure is only an estimate: the temperature at which the order spreads across the finite sample that was simulated, or across one of its layers. Whether and where the real crystal orders would depend on its anisotropy and on quantum fluctuations, which are left out. The Curie–Weiss temperature is +0.15 K for these classical spins.", "In our tests this response put near neighbours' couplings up to about 4 meV too far in favour of the order that it started from. With couplings as weak as these, that can decide whether the order is stable, and raise its temperature and its magnons' energies and speeds.", "The remaining notes are on the crystal's structure and ground state.", "The crystal's relaxation moved far from the starting structure.", "Its Eu has a moment of about 6 μB, which marks it as trivalent, or nearly so. The real trivalent ion has no moment in its ground state, since its orbital moment, which is left out here, cancels its spin. r²SCAN+rVV10 also puts its one empty majority-spin 4f level at or just above the Fermi level, which closes any real gap or makes it far too narrow.", "The magnetic order is undecided, since the lowest states are too close to rank with confidence."]}, "run_times": {"this_property": ["r²SCAN+U single point (72 atoms, 18 k-points, spin-polarised, light settings): 30 s on 16 vCPUs (AMD EPYC).", "r²SCAN+U single point with exchange couplings (72 atoms, 24 k-points, spin-polarised): 25 min on 32 vCPUs (Intel Xeon).", "UppASD, classical Heisenberg Monte Carlo temperature scan with the model's ground state (4 spins and 112 couplings per cell, supercells of some thousands of spins): 74 s on 16 vCPUs (AMD EPYC).", "Together these used 14 vCPU-hours."]}}